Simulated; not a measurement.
{"formula": "BaSr2Y2Cu2PtO10", "space_group": "Cm", "property": "relaxed structure and formation energy", "method": {"name": "r²SCAN+U (U = 3 eV on Cu)", "program": "dft", "known_error": "On oxides, oxysalts and halides of mono- and divalent Cu in our tests, each left out of the fit of its elements' energies, it missed measured formation enthalpies by 0.02 eV per atom on average. Its competing phases and elements may have used one too. Put on one zero, their energies agreed within 0.13 meV per atom in nine of ten, but about one magnetic run in fifty ended in another state."}, "notes": ["A learned potential took the relaxation's first steps, and DFT finished it. No distortion of lower symmetry was looked for, except any that an order of spins or orbitals brings, so the crystal may be unstable against one.", "The values with spin–orbit coupling rest on a further run, with no atom moved and the spins started along c. All the others leave it out.", "The hull is built from a list of measured and predicted phases of these elements, in the same method. Most of those were relaxed by a learned potential and then loosely by DFT, which in a few left the potential's cell as it was.", "The energies of the metals with a U, and of O₂, F₂ and Cl₂, each have a shift that is fitted to measured formation enthalpies.", "A label such as Sr1 counts that element's sites, in the structure's order.", "Our list of phases has no other structure of this formula, so none was compared.", "The relaxed crystal is itself among the listed phases, one from the Materials Project.", "In our tests on ten oxides and oxychlorides of divalent Cu, the gap in r²SCAN with a U missed measured ones by 0.4 eV on average, and was from 1.0 too narrow to 0.4 too wide.", "r²SCAN+U can choose the wrong magnetic order, or give one to a crystal that really has none.", "Where Cu is beyond divalent, the gap and the moments can be false: r²SCAN with a U gave both to LaCuO₃, whose films are paramagnetic metals (Wang et al., arXiv:2504.07369, 2025)."], "caution": "Some of these results are doubtful; see the notes after them.", "values": {"formation_energy_eV_per_atom": -2.5, "energy_above_hull_meV_per_atom": 14, "band_gap_eV": 1.86, "gap_is_direct": false, "least_direct_gap_eV": 1.98, "density_g_per_cm3": 6.51, "volume_Å3_per_atom": 13.77, "magnetic_order": "ferrimagnetic", "kind_of_order_is_decided_in_this_method": true, "net_moment_μB_per_formula_unit": 0.0, "formation_energy_with_spin_orbit_eV_per_atom": -2.504, "band_gap_with_spin_orbit_eV": 1.77, "dimensions_of_bonding": 3, "is_polar": true, "nearest_neighbours_Å": {"Cu–O": 1.92, "Pt–O": 1.99, "Y–O": 2.22, "Sr–O": 2.4, "Ba–O": 2.47}, "neighbours": {"Ba": "9 O (1 at 2.47 and 8 at 2.83 to 3.20 Å) [2 more O at 3.44 Å]", "Sr1": "8 O at 2.57 to 2.65 Å [SrO₈ cube]", "Sr2": "9 O (1 at 2.40, 6 at 2.77 to 2.85 and 2 at 3.21 Å) [2 more O at 3.43 Å]", "Y1 and Y2": "7 O at 2.22 to 2.50 Å", "Cu1 and Cu2": "5 O (4 at 1.92 to 2.06 and 1 at 2.46 to 2.47 Å) [distorted CuO₅ square pyramid]", "Pt": "6 O (1 at 1.99, 4 at 2.03 and 1 at 2.04 Å) [PtO₆ octahedron, angles 80 to 100°]", "O1": "1 Pt at 2.04 Å, 1 Y at 2.36 Å, 1 Sr at 2.40 Å, 1 Cu at 2.47 Å and 2 Ba at 2.86 Å", "O2": "1 Pt at 1.99 Å, 1 Y at 2.35 Å, 1 Cu at 2.46 Å, 1 Ba at 2.47 Å and 2 Sr at 2.85 Å", "O3 and O4": "1 Pt at 2.03 Å, 1 Cu at 2.04 to 2.06 Å (Pt–O–Cu 82 to 84°), 1 Y at 2.46 to 2.50 Å, 2 Sr at 2.64 to 2.84 Å and 1 Ba at 2.83 to 2.86 Å", "O5": "1 Cu at 1.92 Å, 2 Y at 2.22 and 2.30 Å, 1 Sr at 2.57 Å and 1 Ba at 3.20 Å", "O6": "1 Cu at 1.92 Å, 2 Y at 2.23 and 2.31 Å and 2 Sr at 2.59 and 3.21 Å"}, "shortest_distances_of_other_pairs_Å": {"Cu–Pt": 2.69, "Y–Cu": 3.0, "Y–Pt": 3.08, "Cu–Cu": 3.14, "Sr–Cu": 3.25, "Ba–Cu": 3.32, "Ba–Pt": 3.36, "Sr–Pt": 3.36, "Y–Y": 3.51, "Ba–Sr": 3.58, "Sr–Y": 3.67, "Ba–Y": 3.76, "Sr–Sr": 3.8}, "lowest_mixture_of_other_formulas": [{"formula": "Ba2SrY2Cu2PtO10", "space_group": "C2/m", "share_of_atoms": 0.5, "formation_energy_eV_per_atom": -2.508, "structure_is_from": "the Materials Project"}, {"formula": "Sr3CuPtO6", "space_group": "C2/c", "share_of_atoms": 0.306, "formation_energy_eV_per_atom": -2.175, "structure_is_from": "the Materials Project"}, {"formula": "Y2O3", "space_group": "Ia-3", "share_of_atoms": 0.139, "formation_energy_eV_per_atom": -3.96, "structure_is_from": "the Materials Project"}, {"formula": "CuO", "space_group": "C2/c", "share_of_atoms": 0.056, "formation_energy_eV_per_atom": -0.813, "structure_is_from": "the Materials Project"}], "energy_above_that_mixture_meV_per_atom": 14}, "structure": {"cell": {"a": 12.302, "b": 5.689, "c": 7.354, "beta": 105.55}, "sites": [["Ba", "2a", -0.0007, 0, 0.0002], ["Sr", "2a", 0.1497, 0, 0.5273], ["Sr", "2a", 0.2972, 0, 0.0517], ["Y", "2a", 0.4593, 0, 0.6548], ["Y", "2a", 0.8387, 0, 0.4004], ["Cu", "2a", 0.5621, 0, 0.3276], ["Cu", "2a", 0.7362, 0, 0.7272], ["Pt", "2a", 0.648, 0, 0.0281], ["O", "2a", 0.4772, 0, 0.9825], ["O", "2a", 0.8149, 0, 0.0724], ["O", "4b", 0.1323, 0.2699, 0.8114], ["O", "4b", 0.1697, 0.2703, 0.2459], ["O", "4b", 0.3245, 0.2634, 0.6462], ["O", "4b", 0.4739, 0.2362, 0.4076]], "relaxed_in": "r²SCAN+U (U = 3 eV on Cu)", "before_relaxation": {"source": "a calculated one from the Materials Project", "space_group": "Cm", "cell": {"a": 12.419, "b": 5.736, "c": 7.463, "beta": 105.48}, "sites": [["Ba", "2a", 0, 0, 0], ["Sr", "2a", 0.1496, 0, 0.5278], ["Sr", "2a", 0.2993, 0, 0.0524], ["Y", "2a", 0.4602, 0, 0.6544], ["Y", "2a", 0.8375, 0, 0.4005], ["Cu", "2a", 0.5623, 0, 0.3296], ["Cu", "2a", 0.7357, 0, 0.7247], ["Pt", "2a", 0.6481, 0, 0.0279], ["O", "2a", 0.4766, 0, 0.9802], ["O", "2a", 0.8156, 0, 0.075], ["O", "4b", 0.132, 0.2695, 0.8109], ["O", "4b", 0.1699, 0.2697, 0.2457], ["O", "4b", 0.3248, 0.2629, 0.6458], ["O", "4b", 0.4733, 0.2365, 0.4081]]}}, "notes_on_the_results": {"notes": ["The formation energy is relative to bcc Ba, fcc Sr (ferromagnetic in r²SCAN, unlike the real metal; the moments lower it by about 8 meV per atom), hcp Y (ferromagnetic in r²SCAN, unlike the real metal; the moments lower it by about 40 meV per atom), Cu's fitted energy, fcc Pt and O₂'s fitted energy.", "Its opposed Cu moments are equal, as in an antiferromagnet, and it counts as ferrimagnetic only because no symmetry relates their sites.", "Occupations of the d shells' natural orbitals, out of 1 for each spin, with U = 3 eV on Cu: Cu1, majority 1.00 × 3, 0.99, 0.98 and minority 1.00 × 3, 0.97, 0.41; Cu2, majority 1.00 × 3, 0.99, 0.98 and minority 1.00 × 3, 0.97, 0.41.", "The electrons with a U may settle in several states, and this is the lowest that a search found in this cell.", "The band gap is indirect, from Γ to a point near k = (0, 0.6, 0). Both edges of the gap belong to the spin of the negative moments. The least direct gap within one spin lies at a point near k = (1, 0.33, 0). Here k is in the reciprocal axes of the conventional cell."]}, "run_times": {"relaxation_and_ground_state": ["The learned potential PET-MAD, first guess at the structure, which DFT may not use (18 atoms): 15 s on 4 vCPUs (AMD EPYC).", "r²SCAN+U single point, 15 runs: from 15 s (18 atoms, 36 k-points, light settings) to 3.2 min (18 atoms, 240 k-points, spin-polarised) on 4 vCPUs, summing to 14 min.", "r²SCAN+U single point, 9 runs (36 atoms, spin-polarised): from 23 s (25 k-points, light settings) to 86 s (120 k-points) on 16 vCPUs (AMD EPYC), summing to 5.1 min.", "r²SCAN+U search for the lowest filling of the orbitals, 2 runs (18 atoms, 15 k-points, spin-polarised, light settings): 41 to 68 s each on 4 vCPUs (Intel Xeon Platinum 8175M).", "r²SCAN+U relaxation (18 atoms, 48 k-points, spin-polarised, 6 steps): 2.1 min on 4 vCPUs (Intel Xeon Platinum 8375C).", "r²SCAN+U single point with band energies (18 atoms, 240 k-points, bands at 94 k-points, spin-polarised): 6 s on one H100 GPU.", "r²SCAN+U single point with band energies, 2 runs (18 atoms, spin-polarised): 18 s (30 k-points, bands at 16 k-points) and 36 s (240 k-points, bands at 50 k-points) on 16 vCPUs (AMD EPYC).", "r²SCAN+U single point with band energies (18 atoms, 240 k-points, bands at 15 k-points, spin-polarised): 7.4 min on 4 vCPUs (Intel Xeon).", "r²SCAN+U+SOC single point with band energies (18 atoms, 30 k-points, bands at 16 k-points): 76 s on 16 vCPUs (AMD EPYC).", "Together these used 3.6 vCPU-hours and 6 s of an H100."]}}